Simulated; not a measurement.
{"material": "amorphous SiO₂/largely crystalline HfO₂ with an oxide layer of 75% Ca and 25% Na", "family": "dipole layers between amorphous silica and largely crystalline hafnia", "design": {"dopant": "Ca", "codopant": "Na", "share": 25}, "added_cations_1e14_per_cm2": {"Ca": 5.44, "Na": 1.81}, "method": "Learned potentials made this structure. NEP89 quenched the two films, and PET-MAD relaxed them, and then, with every mass set to 25 u, melted the middle of the stack at 5000 K, held it at 3200 K for 4.5 ps, cooled it to 1400 K in 9 ps and then to 100 K, and relaxed it. r²SCAN at 500 eV (PAW, Γ point, dipole correction) then relaxed it for up to 12 steps, towards 0.12 eV/Å. Atoms tagged 0 stayed where the potentials put them, and those tagged 2 moved as one body. The undoped stacks' and crystalline oxides' values were calculated beforehand in the DFT code, with the same PAW files. A threshold shift is the vacuum step of a blank, which is the same stack with a layer of HfO₂, less this stack's.", "check_against_measurements": "This method missed its check: for six elements, differences between mean shifts were 0.32 V off, where 0.25 was allowed and predicting no change gives 0.44. That supports a large change's direction, and not its size. The other quantities are unchecked. No measured shift was compared for Ca. No measured shift was compared for Na.", "limits": "There is no silicon channel, gate metal or fixed charge, and the layer was put at the interface by hand. The potentials have no explicit long-range electrostatics. PET-MAD's energies favour large dipoles more than r²SCAN's do, so it probably exaggerates differences between layers. The slab's free faces can set its gap. The melt's height is fixed by an assumed volume for each oxide, which the added thickness mostly repeats.", "note": "This is one small glass. Its step scatters from glass to glass by 0.6 to 1.2 V, depending on the layer, so only the mean of many is a prediction. A state's shares are as the DFT code divides it among the atoms, and another division would give other shares.", "zero_of_the_shifts": "The blank only adds HfO₂ to HfO₂, which should shift nothing, yet its vacuum step lies 0.26 ± 0.05 V from that of the stack with no layer, for an unknown cause. So the zero of these shifts is unsure by about that much, and those from the blank were mostly more negative than the measured ones.", "threshold_shift_of_all_cells_V": {"mean": -1.138, "standard_error": 0.086, "cells": 128, "mean_from_the_stack_with_no_layer": -0.874}, "r2SCAN": {"vacuum_step_hafnia_less_silica_eV": -0.297, "slab_gap_eV": 4.073, "highest_filled_state_shares": {"O": 0.95, "Si": 0.0, "Hf": 0.04, "Ca": 0.0, "Na": 0.0}, "lowest_empty_state_shares": {"O": 0.64, "Si": 0.19, "Hf": 0.1, "Ca": 0.06, "Na": 0.02}, "threshold_shift_V": -1.479, "largest_force_left_eV_per_angstrom": 0.1, "dopants": {"Ca": {"effective_coordination_number": 4.18, "oxygen_bond_angstrom": 2.296, "share_of_its_oxygens_on_Si": 0.5, "share_of_its_oxygens_on_Hf": 0.59}, "Na": {"effective_coordination_number": 5.04, "oxygen_bond_angstrom": 2.357, "share_of_its_oxygens_on_Si": 1.0, "share_of_its_oxygens_on_Hf": 0.2}}, "Si_O_Si_bridges": 41, "oxygens_on_one_Si": 14, "O_O_bonds": 0}, "structure_from_the_learned_potentials": {"cell_angstrom": [10.5, 10.5, 29.0], "elements": "O O Si O Si Si Si O O O O Si O O O O O O O Si O Si O Si O Si Si O O Si O Si O O O O O Si O O Si O Si Si O O Si O O O O Si Si O O O Si O Si O O O O O O O O Si O Si Si O O O O O Hf O O Hf Hf Hf O O Hf O O O O O Hf O O Hf Hf Hf Hf O O O O O Hf O Hf O O O Hf O O O O O O O Hf Hf Hf Hf Hf O Hf Hf O O O O O O Hf O O Hf O O O Hf O O Hf O O O O Ca O O O Ca O O Ca O Na Ca Ca Na Ca", "tags": "101011100100100101101010100100100100001110111010000001001110011101100010112121111111211222211212121111211221211222221111112121111111211112211111111111111111111", "positions_angstrom": [[3.389, 1.12, 9.98], [4.858, 1.587, 7.717], [3.667, 7.667, 10.163], [4.294, 5.002, 6.795], [5.872, 3.561, 11.594], [2.663, 10.463, 10.918], [1.833, 6.955, 15.62], [9.667, 4.363, 6.2], [8.791, 8.791, 8.343], [1.269, 0.415, 11.514], [9.619, 6.216, 7.863], [8.195, 3.984, 6.821], [4.254, 3.804, 11.506], [8.882, 0.385, 5.249], [7.023, 5.058, 6.464], [8.603, 1.231, 12.514], [2.601, 3.229, 5.984], [3.939, 10.353, 11.972], [6.112, 1.946, 11.649], [2.325, 1.642, 6.085], [7.874, 6.033, 10.351], [7.65, 1.052, 6.094], [2.631, 8.929, 10.311], [9.894, 7.629, 8.6], [5.033, 8.685, 13.59], [5.708, 5.776, 7.052], [1.197, 8.036, 6.324], [0.101, 3.558, 14.086], [0.794, 8.129, 7.921], [0.125, 5.529, 6.769], [5.036, 8.133, 11.002], [8.999, 10.402, 8.349], [2.305, 1.253, 7.688], [4.137, 5.659, 13.345], [0.942, 1.291, 5.342], [7.701, 0.554, 7.646], [5.988, 5.991, 8.64], [3.509, 1.893, 8.594], [6.662, 9.995, 12.005], [9.963, 4.848, 11.299], [3.399, 5.116, 12.048], [0.524, 9.231, 5.471], [5.184, 9.342, 12.093], [3.996, 9.182, 14.792], [6.407, 3.819, 10.063], [8.339, 3.732, 8.417], [1.579, 4.143, 14.042], [3.242, 3.494, 8.604], [4.696, 9.592, 7.16], [5.389, 7.23, 6.391], [7.774, 2.646, 6.042], [4.857, 0.524, 6.459], [4.173, 8.086, 7.068], [9.008, 7.056, 12.67], [3.883, 7.493, 8.562], [3.593, 0.827, 5.476], [7.219, 4.984, 9.324], [7.918, 6.087, 19.189], [9.293, 6.256, 11.231], [1.544, 5.079, 7.429], [6.196, 0.616, 5.561], [6.334, 1.151, 14.106], [1.966, 4.445, 12.463], [10.006, 7.443, 10.237], [0.556, 6.672, 5.703], [9.068, 0.43, 9.834], [3.22, 6.265, 10.857], [10.387, 0.167, 5.828], [2.803, 8.039, 6.208], [2.924, 4.26, 7.199], [7.028, 1.021, 12.689], [10.269, 0.291, 7.439], [5.129, 2.745, 20.379], [8.518, 0.977, 20.901], [6.146, 4.462, 21.928], [1.622, 2.72, 17.188], [1.871, 6.209, 22.905], [5.101, 6.218, 20.477], [2.646, 2.755, 21.065], [8.904, 7.992, 18.889], [6.992, 5.931, 17.068], [10.308, 9.983, 16.171], [0.505, 4.659, 19.269], [8.529, 7.866, 20.965], [9.556, 0.96, 22.682], [8.835, 0.81, 16.635], [0.671, 0.941, 15.263], [6.144, 0.962, 21.935], [8.342, 2.71, 23.029], [3.201, 7.96, 22.866], [7.034, 6.215, 21.31], [7.465, 2.792, 19.298], [9.916, 2.425, 18.589], [1.872, 9.706, 22.908], [4.165, 7.995, 21.032], [7.035, 2.711, 21.31], [1.574, 2.663, 19.159], [8.34, 6.204, 23.025], [5.046, 6.219, 16.172], [2.638, 9.652, 20.99], [6.133, 7.528, 18.091], [8.688, 4.597, 17.058], [9.558, 4.46, 22.67], [8.829, 9.254, 14.792], [5.313, 2.442, 18.191], [3.197, 0.958, 22.856], [0.12, 2.702, 21.966], [7.433, 6.282, 15.046], [7.035, 9.712, 21.313], [8.52, 4.424, 20.982], [2.625, 6.252, 21.025], [8.34, 9.706, 23.035], [0.119, 6.208, 21.969], [0.118, 9.706, 21.978], [6.144, 7.962, 21.936], [0.832, 4.455, 23.742], [4.12, 4.485, 21.018], [4.08, 0.951, 20.959], [2.555, 1.346, 16.089], [9.01, 4.216, 18.961], [1.884, 6.11, 19.105], [1.875, 10.068, 17.162], [9.557, 7.96, 22.678], [9.071, 7.34, 14.828], [3.199, 4.462, 22.854], [3.225, 7.962, 19.068], [4.891, 9.243, 16.151], [5.093, 9.733, 20.465], [5.956, 4.174, 17.406], [4.406, 2.109, 16.433], [4.407, 7.663, 17.31], [7.709, 9.58, 19.357], [0.831, 0.96, 23.752], [8.442, 0.93, 18.696], [3.278, 0.071, 14.574], [2.7, 3.108, 14.632], [0.464, 7.672, 19.269], [1.87, 2.707, 22.903], [0.83, 7.955, 23.75], [3.529, 1.429, 18.973], [1.484, 9.586, 19.089], [6.537, 0.943, 17.909], [8.704, 7.488, 16.94], [3.144, 4.463, 19.161], [9.999, 9.753, 18.253], [9.945, 2.8, 16.109], [2.312, 6.57, 17.122], [6.592, 4.359, 12.732], [0.485, 7.863, 15.526], [9.685, 9.884, 11.658], [1.566, 5.599, 14.814], [1.062, 0.843, 19.763], [10.226, 2.814, 12.0], [3.024, 7.906, 15.071], [7.074, 1.684, 9.517], [6.19, 6.46, 13.206], [6.837, 10.493, 15.878], [3.958, 1.765, 13.155], [4.675, 4.168, 15.35]]}, "structure_after_r2SCAN": {"cell_angstrom": [10.5, 10.5, 29.0], "elements": "O O Si O Si Si Si O O O O Si O O O O O O O Si O Si O Si O Si Si O O Si O Si O O O O O Si O O Si O Si Si O O Si O O O O Si Si O O O Si O Si O O O O O O O O Si O Si Si O O O O O Hf O O Hf Hf Hf O O Hf O O O O O Hf O O Hf Hf Hf Hf O O O O O Hf O Hf O O O Hf O O O O O O O Hf Hf Hf Hf Hf O Hf Hf O O O O O O Hf O O Hf O O O Hf O O Hf O O O O Ca O O O Ca O O Ca O Na Ca Ca Na Ca", "tags": "101011100100100101101010100100100100001110111010000001001110011101100010112121111111211222211212121111211221211222221111112121111111211112211111111111111111111", "positions_angstrom": [[3.396, 1.117, 9.971], [4.858, 1.587, 7.717], [3.719, 7.658, 10.164], [4.294, 5.002, 6.795], [5.953, 3.547, 11.6], [2.738, 10.448, 10.94], [2.031, 6.931, 15.563], [9.667, 4.363, 6.2], [8.791, 8.791, 8.343], [1.344, 0.385, 11.549], [9.619, 6.216, 7.863], [8.195, 3.984, 6.821], [4.338, 3.775, 11.502], [8.882, 0.385, 5.249], [7.023, 5.058, 6.464], [8.709, 1.22, 12.483], [2.601, 3.229, 5.984], [4.071, 10.346, 11.918], [6.215, 1.936, 11.636], [2.325, 1.642, 6.085], [7.913, 6.048, 10.329], [7.65, 1.052, 6.094], [2.681, 8.908, 10.348], [9.894, 7.629, 8.6], [5.199, 8.666, 13.509], [5.708, 5.776, 7.052], [1.197, 8.036, 6.324], [0.237, 3.551, 14.056], [0.794, 8.129, 7.921], [0.125, 5.529, 6.769], [5.12, 8.123, 10.928], [8.999, 10.402, 8.349], [2.305, 1.253, 7.688], [4.244, 5.662, 13.304], [0.942, 1.291, 5.342], [7.701, 0.554, 7.646], [5.988, 5.991, 8.64], [3.509, 1.893, 8.594], [6.788, 9.979, 11.882], [10.002, 4.839, 11.247], [3.496, 5.102, 12.022], [0.524, 9.231, 5.471], [5.312, 9.327, 12.012], [4.174, 9.159, 14.724], [6.45, 3.83, 10.066], [8.339, 3.732, 8.417], [1.726, 4.106, 14.003], [3.242, 3.494, 8.604], [4.696, 9.592, 7.16], [5.389, 7.23, 6.391], [7.774, 2.646, 6.042], [4.857, 0.524, 6.459], [4.173, 8.086, 7.068], [9.074, 7.05, 12.635], [3.883, 7.493, 8.562], [3.593, 0.827, 5.476], [7.237, 5.0, 9.321], [8.116, 6.066, 19.127], [9.339, 6.25, 11.209], [1.544, 5.079, 7.429], [6.196, 0.616, 5.561], [6.432, 1.013, 14.044], [2.055, 4.445, 12.422], [10.046, 7.441, 10.221], [0.556, 6.672, 5.703], [9.11, 0.435, 9.826], [3.297, 6.24, 10.83], [10.387, 0.167, 5.828], [2.803, 8.039, 6.208], [2.924, 4.26, 7.199], [7.138, 0.974, 12.633], [10.269, 0.291, 7.439], [5.344, 2.716, 20.308], [8.729, 0.96, 20.832], [6.361, 4.438, 21.857], [1.828, 2.685, 17.135], [2.086, 6.184, 22.834], [5.322, 6.193, 20.406], [2.864, 2.732, 20.996], [9.137, 7.971, 18.838], [7.172, 5.907, 17.022], [10.521, 9.947, 16.12], [0.712, 4.644, 19.21], [8.741, 7.841, 20.896], [9.771, 0.936, 22.612], [9.051, 0.769, 16.586], [0.872, 0.906, 15.222], [6.359, 0.938, 21.864], [8.557, 2.686, 22.958], [3.416, 7.936, 22.795], [7.249, 6.19, 21.239], [7.673, 2.774, 19.224], [10.123, 2.412, 18.536], [2.086, 9.682, 22.837], [4.385, 7.97, 20.975], [7.25, 2.687, 21.239], [1.766, 2.647, 19.107], [8.555, 6.18, 22.954], [5.223, 6.233, 16.121], [2.855, 9.63, 20.926], [6.34, 7.533, 18.021], [8.878, 4.582, 17.002], [9.773, 4.436, 22.599], [9.029, 9.234, 14.729], [5.52, 2.412, 18.127], [3.412, 0.934, 22.785], [0.335, 2.678, 21.896], [7.604, 6.278, 15.02], [7.25, 9.688, 21.242], [8.73, 4.4, 20.916], [2.85, 6.223, 20.96], [8.555, 9.682, 22.965], [0.334, 6.184, 21.898], [0.333, 9.682, 21.907], [6.359, 7.938, 21.866], [1.046, 4.431, 23.672], [4.333, 4.46, 20.953], [4.293, 0.924, 20.895], [2.755, 1.29, 16.06], [9.216, 4.202, 18.902], [2.1, 6.084, 19.052], [2.103, 10.02, 17.101], [9.772, 7.936, 22.608], [9.243, 7.32, 14.805], [3.414, 4.438, 22.784], [3.444, 7.944, 19.018], [5.083, 9.232, 16.07], [5.313, 9.708, 20.399], [6.134, 4.16, 17.35], [4.594, 2.097, 16.372], [4.614, 7.68, 17.264], [7.934, 9.558, 19.291], [1.046, 0.936, 23.681], [8.653, 0.909, 18.636], [3.442, 0.039, 14.51], [2.844, 3.058, 14.555], [0.681, 7.641, 19.234], [2.085, 2.683, 22.832], [1.045, 7.93, 23.679], [3.743, 1.388, 18.904], [1.708, 9.561, 19.038], [6.75, 0.922, 17.838], [8.912, 7.472, 16.889], [3.36, 4.441, 19.084], [10.229, 9.72, 18.198], [10.144, 2.768, 16.083], [2.511, 6.578, 17.068], [6.687, 4.334, 12.736], [0.677, 7.825, 15.453], [9.766, 9.862, 11.657], [1.774, 5.542, 14.806], [1.276, 0.82, 19.694], [10.326, 2.816, 11.982], [3.197, 7.882, 14.969], [7.177, 1.724, 9.531], [6.311, 6.437, 13.24], [7.056, 10.439, 15.828], [4.183, 1.722, 13.184], [4.716, 4.198, 15.396]]}, "run_times": ["melt and quench of 2 cells with the learned potential PET-MAD, 64 runs (159 atoms): 2,047 to 5,089 s each on 4 vCPUs (AMD EPYC, Intel Xeon).", "r²SCAN relaxation, 128 runs (159 atoms): 94 to 1,174 s each on 16 vCPUs (AMD EPYC, Intel Xeon).", "HSE06 single point, 4 runs (159 atoms): 416 to 817 s each on 16 vCPUs (AMD EPYC, Intel Xeon)."]}